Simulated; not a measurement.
{"formula": "ThTaN3", "space_group": "Pm-3m", "property": "Bader charges", "method": {"name": "r²SCAN, with Bader's analysis of the density", "program": "our DFT code", "known_error": "In our tests on over 100 crystals, our DFT code's and VASP's mean charges of an element differed by 0.01 e in the median, and by about 0.3 e at most, in perchlorates, where our DFT code's match a calculation with all the electrons."}, "notes": ["A Bader charge is not an oxidation state: in a salt it's usually smaller, and in an alloy it also counts how the atoms share the space.", "Our own script averages the atoms' charges, and gives any maximum of the density on a bond between two like atoms of a non-metal or metalloid to those atoms.", "The values leave out spin–orbit coupling.", "The remaining notes are on the crystal's structure and ground state.", "A real form can lie above another if it is made at high pressure or temperature. DFT can also misrank two forms, as r²SCAN puts rutile above anatase, and hcp Co above bcc.", "The ground state's two gaps alone don't show whether spin–orbit coupling has inverted the bands.", "With spin–orbit coupling a gap in r²SCAN is usually too narrow, unless the bands are inverted, so it needn't be nearer the real one than the gap without."], "caution": "The crystal's structure or ground state is in some doubt; see the notes after the results.", "structure": {"cell": {"a": 4.044}, "sites": [["Th", "1a", 0, 0, 0], ["Ta", "1b", 0.5, 0.5, 0.5], ["N", "3c", 0, 0.5, 0.5]], "relaxed_in": "r²SCAN", "starting_structure": "a calculated one from the Materials Project"}, "values": {"mean_charges_e": {"Th": 2.51, "Ta": 2.71, "N": -1.74}, "mean_basin_volumes_Å3": {"Th": 19.2, "Ta": 8.7, "N": 12.8}}, "ground_state": {"method": "r²SCAN", "program": "our DFT code", "energy_above_hull_meV_per_atom": 227, "magnetic_order": "none"}, "notes_on_the_results": {"notes": ["The remaining notes are on the crystal's structure and ground state.", "The crystal lies 227 meV per atom above another structure of this formula, one from the Materials Project in space group Pnma.", "In r²SCAN, a gap as narrow as this crystal's is often half the real one, or less."]}, "run_times": {"this_property": ["Our DFT code, r²SCAN single point with Bader charges (5 atoms, 9×9×9 k-mesh): 7 s on 4 vCPUs (AMD EPYC)."]}}